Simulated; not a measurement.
{"material": "amorphous Ba₀.₈Y₀.₂O₁.₁ on GaN", "family": "amorphous insulators on GaN and silicon carbide", "design": {"channel": "GaN", "host": "Ba", "guest": "Y", "share": 0.2, "nitrogen": 0}, "what": "one cell of amorphous Ba₀.₈Y₀.₂O₁.₁", "formula": "Ba32Y8O44", "method": "Quenched from the melt with the learned potential PET-MAD, which also gave the vibrations, and relaxed with its cell in r²SCAN (our DFT code). The gap with vibrations is from one snapshot, so its difference from the gap at rest is noisy. A gap is at Γ. It passes over one filled level for every 20 anions, and up to as many empty ones that are spread over fewer than ten atoms. Our DFT code is version 0.2.0, and VASP is version 6.6.1, in our patched build r10. PET-MAD gives forces in two ways, as the gradient of its energy and by a quicker direct prediction, which needn't agree with it. This cell was quenched with the gradient, and the glasses in the method's own check against measurements with the direct forces. The optical permittivity is from r²SCAN in VASP.", "check_against_measurements": {"summary": "Barriers for holes were compared with 18 photoemission values from three groups, mostly of simple oxides on GaN. A change of insulator within one group's values was 0.63 eV off, against 1.03 eV for predicting no change, but among the metal oxides alone it was hardly better than predicting no change. Barriers for electrons failed the same check (1.6 eV off, no better than no change), and oxynitrides, the interface's own dipole and the other properties are unchecked.", "properties": {"barrier for holes": {"bar": "missed, with an error in a change of 0.63 eV, where 0.5 was allowed and predicting no change gives 1.03", "least_change_taken_as_resolved": "0.65 eV"}}, "failed": {"barrier for electrons": "an error in a change of 1.63 eV, against a bar of 0.50 and 1.60 for predicting no change"}}, "known_limit": "Against 12 measured cases on GaN and SiC, ten of this method's conduction edges were within about 0.8 eV, as often high as low. MgO's was about 3 eV too low, and that of an oxide of Al and Ti 1.5 eV too high. So a change in the barrier for electrons between insulators was no better than predicting none.", "caveats": ["By our own rule, a cell is partly crystallised if its cations' strongest Bragg peak is over half a perfect crystal's. Glassy ones have 0.15 to 0.4 of it, and some lie between.", "The hybrid's gaps of these glasses can miss those of real films by about 2 eV either way. Silica's is 9.9 eV against a measured 8.9 (Afanas'ev and Stesmans, 2000), and MgO's barriers on GaN are 2.3 eV for holes and 0.1 for electrons, against a measured 1.2 and 2.8 (Supardan and colleagues, 2019)."], "quench_ps": 14.1, "partly_crystallised": false, "density_g_cm3": 5.337, "optical_permittivity_zz": 3.768, "gap_ev": {"r2scan": 2.699, "hse06": 3.583, "dielectric_dependent_pbe0": 4.432, "dielectric_dependent_pbe0_with_vibrations": 4.159}, "cations": {"Ba": {"anions_around": 5.094, "median_bond_angstrom": 2.681}, "Y": {"anions_around": 5.25, "median_bond_angstrom": 2.246}}, "largest_force_left_ev_angstrom": 0.061, "structure_from_learned_potential": {"lattice_angstrom": [[12.159, 0.0, 0.0], [0.0, 12.159, 0.0], [0.0, 0.0, 12.159]], "sites_fractional": [["O", 0.7815, 0.8278, 0.3644], ["O", 0.336, 0.9471, 0.1321], ["O", 0.6101, 0.8771, 0.2038], ["O", 0.8189, 0.5627, 0.4855], ["Ba", 0.5261, 0.6231, 0.8106], ["Ba", 0.2053, 0.5377, 0.2133], ["O", 0.6487, 0.7641, 0.7025], ["Ba", 0.5107, 0.499, 0.3473], ["Ba", 0.2175, 0.1002, 0.6531], ["O", 0.2305, 0.98, 0.829], ["Ba", 0.1227, 0.3129, 0.3932], ["Ba", 0.0327, 0.3327, 0.776], ["Ba", 0.727, 0.4566, 0.9654], ["O", 0.3274, 0.6109, 0.7265], ["Ba", 0.167, 0.7641, 0.7357], ["O", 0.4553, 0.6835, 0.4222], ["O", 0.8993, 0.494, 0.7353], ["Y", 0.6953, 0.9845, 0.3428], ["O", 0.2447, 0.8818, 0.5734], ["O", 0.0157, 0.1111, 0.7103], ["O", 0.2594, 0.2874, 0.7647], ["O", 0.4592, 0.5417, 0.0072], ["Ba", 0.8612, 0.6926, 0.7396], ["O", 0.0821, 0.5187, 0.4017], ["Ba", 0.3277, 0.8404, 0.9618], ["Ba", 0.7119, 0.4026, 0.6202], ["O", 0.9003, 0.4338, 0.0667], ["O", 0.6336, 0.0161, 0.7741], ["O", 0.994, 0.3305, 0.5622], ["O", 0.0364, 0.678, 0.6003], ["O", 0.4803, 0.129, 0.6282], ["Ba", 0.2198, 0.1673, 0.9351], ["O", 0.555, 0.4182, 0.7681], ["Y", 0.6569, 0.0782, 0.6087], ["O", 0.3009, 0.061, 0.3916], ["Ba", 0.2792, 0.5055, 0.9207], ["Ba", 0.4625, 0.1982, 0.4284], ["Ba", 0.6569, 0.7276, 0.492], ["O", 0.6553, 0.254, 0.0067], ["Ba", 0.8633, 0.5062, 0.265], ["Ba", 0.4783, 0.3598, 0.1031], ["O", 0.2169, 0.796, 0.3383], ["O", 0.812, 0.0533, 0.2128], ["O", 0.9672, 0.684, 0.186], ["O", 0.4037, 0.1904, 0.0097], ["O", 0.5804, 0.9487, 0.4893], ["O", 0.7862, 0.0896, 0.4684], ["Ba", 0.7307, 0.2503, 0.2085], ["Y", 0.9692, 0.0936, 0.2854], ["O", 0.66, 0.4753, 0.1864], ["Ba", 0.8237, 0.8529, 0.1371], ["O", 0.3397, 0.3776, 0.2965], ["Y", 0.6771, 0.8581, 0.8588], ["Ba", 0.5077, 0.2165, 0.8251], ["O", 0.7995, 0.9532, 0.9483], ["O", 0.5411, 0.384, 0.5038], ["Y", 0.9226, 0.1633, 0.5687], ["Y", 0.1688, 0.9542, 0.4266], ["O", 0.9853, 0.2137, 0.9389], ["Y", 0.0153, 0.2968, 0.0915], ["O", 0.0288, 0.9277, 0.3057], ["Ba", 0.2576, 0.6671, 0.4914], ["O", 0.7673, 0.2075, 0.6728], ["Ba", 0.1375, 0.8436, 0.1573], ["Ba", 0.7885, 0.1511, 0.8821], ["O", 0.7284, 0.6846, 0.946], ["Ba", 0.9651, 0.749, 0.3952], ["O", 0.165, 0.3898, 0.0657], ["Ba", 0.4504, 0.9116, 0.6491], ["O", 0.5251, 0.8304, 0.9397], ["O", 0.0925, 0.1286, 0.1549], ["O", 0.004, 0.781, 0.8611], ["Ba", 0.3872, 0.4157, 0.645], ["Ba", 0.0065, 0.9851, 0.8804], ["Ba", 0.5836, 0.6852, 0.1012], ["Ba", 0.4268, 0.8764, 0.3209], ["Ba", 0.5515, 0.0314, 0.0749], ["O", 0.948, 0.2843, 0.2678], ["O", 0.5716, 0.1247, 0.2695], ["O", 0.2041, 0.6649, 0.0332], ["Y", 0.9728, 0.5159, 0.5545], ["Ba", 0.2932, 0.1422, 0.1999], ["O", 0.058, 0.1084, 0.4537], ["Ba", 0.9965, 0.6174, 0.9967]]}, "structure_after_r2scan": {"lattice_angstrom": [[12.408, -0.018, 0.168], [-0.018, 11.557, 0.222], [0.168, 0.222, 12.612]], "sites_fractional": [["O", 0.7827, 0.8237, 0.3586], ["O", 0.342, 0.9589, 0.1229], ["O", 0.6199, 0.8749, 0.2029], ["O", 0.8089, 0.56, 0.4911], ["Ba", 0.5361, 0.6268, 0.8153], ["Ba", 0.1877, 0.5564, 0.2114], ["O", 0.6647, 0.833, 0.6927], ["Ba", 0.4897, 0.5024, 0.358], ["Ba", 0.2259, 0.0911, 0.6644], ["O", 0.2214, 0.972, 0.8371], ["Ba", 0.1197, 0.3188, 0.3924], ["Ba", 0.0383, 0.3219, 0.7686], ["Ba", 0.7575, 0.452, 0.9197], ["O", 0.3394, 0.6294, 0.7461], ["Ba", 0.1645, 0.7584, 0.7414], ["O", 0.4494, 0.6982, 0.4592], ["O", 0.8764, 0.4762, 0.735], ["Y", 0.7024, 0.9943, 0.3386], ["O", 0.2277, 0.8752, 0.5671], ["O", 0.0125, 0.1013, 0.711], ["O", 0.2571, 0.2886, 0.77], ["O", 0.4675, 0.5543, 0.9975], ["Ba", 0.862, 0.6983, 0.7332], ["O", 0.0666, 0.5282, 0.409], ["Ba", 0.3402, 0.8334, 0.9584], ["Ba", 0.7006, 0.3801, 0.6075], ["O", 0.8823, 0.4263, 0.0696], ["O", 0.6247, 0.0402, 0.8205], ["O", 0.9864, 0.3215, 0.5631], ["O", 0.0399, 0.6629, 0.608], ["O", 0.4687, 0.0846, 0.6447], ["Ba", 0.2188, 0.1583, 0.9495], ["O", 0.5576, 0.4208, 0.7564], ["Y", 0.6381, 0.0262, 0.6455], ["O", 0.3162, 0.0541, 0.3804], ["Ba", 0.2847, 0.4996, 0.9317], ["Ba", 0.4798, 0.1683, 0.445], ["Ba", 0.6653, 0.7294, 0.491], ["O", 0.6547, 0.2612, 0.9967], ["Ba", 0.8569, 0.5049, 0.2695], ["Ba", 0.5006, 0.3707, 0.1005], ["O", 0.2228, 0.7909, 0.3307], ["O", 0.8233, 0.0593, 0.2044], ["O", 0.9708, 0.6839, 0.1888], ["O", 0.3926, 0.2222, 0.0117], ["O", 0.5888, 0.9574, 0.4797], ["O", 0.8293, 0.0891, 0.4286], ["Ba", 0.7371, 0.2596, 0.1869], ["Y", 0.9609, 0.0997, 0.3014], ["O", 0.6464, 0.4827, 0.2186], ["Ba", 0.8288, 0.8602, 0.1413], ["O", 0.3189, 0.3982, 0.2924], ["Y", 0.68, 0.8648, 0.8693], ["Ba", 0.4948, 0.2132, 0.8287], ["O", 0.8054, 0.9522, 0.9494], ["O", 0.5211, 0.3758, 0.5104], ["Y", 0.9231, 0.1459, 0.5668], ["Y", 0.1736, 0.9587, 0.4201], ["O", 0.9945, 0.2112, 0.939], ["Y", 0.0117, 0.2942, 0.0921], ["O", 0.0367, 0.9315, 0.3097], ["Ba", 0.2299, 0.6571, 0.485], ["O", 0.7591, 0.1657, 0.6536], ["Ba", 0.1469, 0.8746, 0.1559], ["Ba", 0.7879, 0.1562, 0.8729], ["O", 0.7239, 0.6724, 0.9142], ["Ba", 0.965, 0.7481, 0.3893], ["O", 0.14, 0.4144, 0.0614], ["Ba", 0.4279, 0.8545, 0.6034], ["O", 0.5386, 0.8328, 0.9619], ["O", 0.1045, 0.1367, 0.1628], ["O", 0.9964, 0.7637, 0.853], ["Ba", 0.3853, 0.431, 0.6529], ["Ba", 0.006, 0.9802, 0.8794], ["Ba", 0.6054, 0.6775, 0.0975], ["Ba", 0.4303, 0.8759, 0.305], ["Ba", 0.5502, 0.0343, 0.0743], ["O", 0.9538, 0.2965, 0.2669], ["O", 0.5804, 0.1308, 0.2674], ["O", 0.2061, 0.6784, 0.0331], ["Y", 0.9582, 0.5081, 0.5572], ["Ba", 0.2984, 0.1743, 0.2053], ["O", 0.0691, 0.1086, 0.458], ["Ba", 0.0042, 0.6131, 0.0057]]}, "run_times": ["r²SCAN and HSE06 on the channel's crystal in our DFT code (4 atoms): 11 s on 16 vCPUs (Intel Xeon).", "melt and quench of the insulator on the channel with PET-MAD, 10 runs (282 atoms): 935 to 1,796 s each on 16 vCPUs (AMD EPYC, Intel Xeon).", "r²SCAN relaxation of the stack in our DFT code, 10 runs (372 atoms): 709 to 2,861 s each on 16 vCPUs (Intel Xeon).", "melt, quench and vibrations of the glass with PET-MAD, on its energy's gradient, 6 runs (84 atoms): 2,294 to 2,409 s each on 4 vCPUs (AMD EPYC).", "r²SCAN relaxation of the glass in our DFT code, 6 runs (84 atoms): 245 to 556 s each on 16 vCPUs (AMD EPYC, Intel Xeon).", "levels of the glass in our DFT code, once with HSE06 and twice with dielectric-dependent PBE0, 6 runs (84 atoms): 212 to 540 s each on 16 vCPUs (AMD EPYC)."]}